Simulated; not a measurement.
{"formula": "CeRhSn", "space_group": "P-62m", "property": "orbital make-up of the electronic states", "method": {"name": "r²SCAN, with Löwdin's projections of the states", "program": "our DFT code", "known_error": "In our tests on 61 crystals, our DFT code and VASP agreed within 0.05 eV on a centre and 1 point on a share nine times in ten, but another choice of orbitals often changes a share by 10 to 60% of itself, and typically moves a centre by 0.1 eV, or by 0.3 for an early metal's d and 0.7 for a metal's p."}, "notes": ["Our DFT code projects the states on free atoms' orbitals, made orthogonal by Löwdin's method, and our own script averages over energy, so counts and shares are approximate.", "A shell's centre is the mean energy of the middle 80% of its filled states, over all its element's atoms, and its marks are the means around their 10% and 90% points. Its count includes its share of the bonds, so a formally empty shell has one too.", "Energies are from the Fermi level, and states are counted down to −12 eV, or −17 for Ce 5d, Sn 5s and Sn 5p. A shell may have gaps between its marks, so its centre is a mean and needn't be a level. Weight in a distant band can pull a mark far out, and the centre too.", "Densities of states are of both spins, and are converged to about 5%, except beside narrow peaks and in dips. Those at the Fermi level are averaged over about 0.1 eV, so beside a steep edge they take in its tail.", "The rest of the states lies in shells that aren't named, such as most elements' outer s, or in no orbital, as between the atoms. Most metals' empty p shells aren't projected on, so their neighbours' counts and shares take in part of that weight.", "The d shell of Ce is wide enough to take in part of the neighbours' states, so its weight in the filled states and at the Fermi level can be too high.", "These states are calculated without spin–orbit coupling, which would split Ce 4f and Sn 5p.", "The remaining notes are on the crystal's structure and ground state.", "r²SCAN leaves the 4f electron of trivalent Ce at the Fermi level, which can make an insulator a metal. A partly filled 4f shell has several states in r²SCAN, and a calculation can end in one that is up to 0.1 eV per atom above the lowest.", "r²SCAN can give a metal moments that are too large, or that the real one lacks, and can choose the wrong order."], "caution": "The crystal's structure or ground state is in some doubt; see the notes after the results.", "structure": {"cell": {"a": 7.464, "c": 4.092}, "sites": [["Ce", "3f", 0.4153, 0, 0], ["Rh", "1a", 0, 0, 0], ["Rh", "2d", "1/3", "2/3", 0.5], ["Sn", "3g", 0.7501, 0, 0.5]], "relaxed_in": "r²SCAN", "starting_structure": "a calculated one from the Materials Project"}, "values": {"filled_shells": {"Ce 5d": {"electrons_per_atom": 2.3, "centre_eV": -2.31, "lower_mark_eV": -5.7, "upper_mark_eV": -0.4}, "Ce 4f": {"electrons_per_atom": 1.1, "centre_eV": -0.5, "lower_mark_eV": -2.3, "upper_mark_eV": 0.0}, "Rh 4d": {"electrons_per_atom": 8.3, "centre_eV": -2.39, "lower_mark_eV": -3.6, "upper_mark_eV": -1.2}, "Sn 5s": {"electrons_per_atom": 1.3, "centre_eV": -7.56, "lower_mark_eV": -9.1, "upper_mark_eV": -3.9}, "Sn 5p": {"electrons_per_atom": 2.6, "centre_eV": -2.58, "lower_mark_eV": -4.8, "upper_mark_eV": -0.4}}, "states_at_the_fermi_level_per_eV_per_atom": 1.43, "mean_states_per_eV_per_atom_in_ranges_from_the_fermi_level": {"−1.5 to 0 eV": 0.86, "−0.3 to 0 eV": 1.33, "0 to 0.3 eV": 0.67, "0 to 1.5 eV": 2.64}, "shares_at_the_fermi_level_percent": {"Ce 4f": 74, "Ce 5d": 10, "Sn 5p": 7, "Rh 4d": 6, "the rest": 3}, "states_at_the_fermi_level_per_eV_per_atom_of_its_element": {"Ce 5d": 0.43, "Ce 4f": 3.19, "Rh 4d": 0.26, "Sn 5s": 0.012, "Sn 5p": 0.29}}, "ground_state": {"method": "r²SCAN", "program": "our DFT code", "energy_above_hull_meV_per_atom": 0, "magnetic_order": "antiferromagnetic", "kind_of_order_is_decided_in_this_method": false}, "notes_on_the_results": {"notes": ["Within 1.5 eV of the Fermi level the density of states, per eV and atom and averaged over about 0.1 eV, is highest (5.15) at +1.40 eV. Within 1.5 eV of the Fermi level it is lowest (0.46) at +0.20 eV.", "The remaining notes are on the crystal's structure and ground state.", "Learned potentials relaxed some other structures of this formula and put them higher, and DFT didn't calculate them, so one may still be lower.", "The magnetic order is undecided, since the lowest states are too close to rank with confidence.", "In its magnetic order, a distortion strains the crystal by up to 0.2% and shifts atoms by up to 0.06 Å, which is averaged out in the structure that is given."]}, "run_times": {"this_property": ["Our DFT code, r²SCAN single point with density of states (18 atoms, 6×6×6 k-mesh, 10×10×10 k-mesh for the density of states, spin-polarised): 7.9 min on 16 vCPUs (AMD EPYC)."]}}